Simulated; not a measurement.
{"formula": "Li2CaLuF8", "space_group": "I-4", "property": "electric field gradients and quadrupole couplings", "method": {"name": "r²SCAN", "program": "dft", "known_error": "In our tests on 74 crystals, none a known magnet or with a U, 83 quadrupole couplings lay typically 10% from the measured ones, but small ones can be far off, and in four salts with nearly degenerate d orbitals Fe's Mössbauer splittings were mostly 1.6 to 3 times too large."}, "notes": ["The gradients are for atoms at rest. Vzz is the tensor's principal value of largest size. A coupling is the size of eQVzz/h, for the isotope's tabulated quadrupole moment Q (Stone, IAEA, INDC(NDS)-0833, 2021). A site's number counts its element's sites in the structure's order.", "Spin–orbit coupling is left out, which can move the gradients at and beside Lu. In our tests it moved some heavy elements' by next to nothing, and Bi's in Bi₂Se₃ by over half.", "The gradients are those of the magnetic state, whose order, uneven filling of the orbitals or slight distortion can give a site a gradient or an asymmetry that the structure's symmetry forbids. Where it makes a site's atoms differ, the largest is given. An NQR line leaves out the hyperfine field of that order, which would split it.", "The remaining notes are on the crystal's structure and ground state.", "Without a U, r²SCAN can turn an insulating oxide or halide with moments into a metal.", "r²SCAN can give a metal moments that are too large, or that the real one lacks, and can choose the wrong order."], "caution": "Some of these results are doubtful; see the notes after them.", "structure": {"cell": {"a": 5.129, "c": 10.734}, "sites": [["Li", "2a", 0, 0, 0], ["Li", "2c", 0, 0.5, 0.25], ["Ca", "2b", 0, 0, 0.5], ["Lu", "2d", 0, 0.5, 0.75], ["F", "8g", 0.1498, 0.2781, 0.913], ["F", "8g", 0.1711, 0.7799, 0.3263]], "relaxed_in": "r²SCAN", "starting_structure": "a calculated one from the Alexandria database"}, "values": {"sites": {"Li1": {"Vzz_1e21_V_per_m2": 0.06, "asymmetry": 0.0, "Vzz_axis": "along c", "isotope": "7Li", "quadrupole_coupling_size_MHz": 0.058, "highest_NQR_line_MHz": 0.029}, "Li2": {"Vzz_1e21_V_per_m2": 0.14, "asymmetry": 0.0, "Vzz_axis": "along c", "isotope": "7Li", "quadrupole_coupling_size_MHz": 0.131, "highest_NQR_line_MHz": 0.066}, "Ca": {"Vzz_1e21_V_per_m2": -1.41, "asymmetry": 0.0, "isotope": "43Ca", "quadrupole_coupling_size_MHz": 1.39, "highest_NQR_line_MHz": 0.297}, "Lu": {"Vzz_1e21_V_per_m2": -8.94, "asymmetry": 0.0, "isotope": "175Lu", "quadrupole_coupling_size_MHz": 754, "highest_NQR_line_MHz": 162}, "F1": {"Vzz_1e21_V_per_m2": -2.77, "asymmetry": 0.99}, "F2": {"Vzz_1e21_V_per_m2": -2.87, "asymmetry": 0.82}}}, "ground_state": {"method": "r²SCAN", "program": "dft", "energy_above_hull_meV_per_atom": 67, "magnetic_order": "ferromagnetic", "kind_of_order_is_decided_in_this_method": false}, "notes_on_the_results": {"notes": ["At Ca, Lu, F1 and F2, a coarser mesh of k-points may change the gradient by up to a quarter, or by 0.04 × 10²¹ V/m² where it is small.", "Where the asymmetry is near 1, Vzz's sign and axis say little.", "The remaining notes are on the crystal's structure and ground state.", "The ground state's Fermi level lies about 0.1 eV below a gap of about 8.7 eV, with 1 hole between them for every 12 atoms."]}, "run_times": {"this_property": ["r²SCAN single point with electric field gradients, 2 runs (12 atoms, spin-polarised): 42 s (600 k-points) and 2.0 min (1,600 k-points) on 16 vCPUs (Intel Xeon)."]}}